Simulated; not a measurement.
{"formula": "V5IrPt4", "space_group": "P4/mmm", "property": "altermagnetism and spin splitting", "method": {"name": "r²SCAN", "program": "dft", "known_error": "Its classing of a given order agreed with a second analysis for all 137 antiferromagnets in our tests, so it is as sure as the calculated order and structure."}, "notes": ["In the calculated order, spins are opposed in all of the V1–V1 pairs at 2.71 Å and in all of the V2–V2 pairs at 2.71 Å. An element's sites are numbered as they come in the structure. The real crystal's pattern can be another.", "The values leave out spin–orbit coupling.", "The remaining notes are on the crystal's structure and ground state.", "r²SCAN can give a metal moments that are too large, or that the real one lacks, and can choose the wrong order."], "structure": {"cell": {"a": 2.712, "c": 19.181}, "sites": [["V", "1a", 0, 0, 0], ["V", "2g", 0, 0, 0.2019], ["V", "2g", 0, 0, 0.4047], ["Ir", "1d", 0.5, 0.5, 0.5], ["Pt", "2h", 0.5, 0.5, 0.1012], ["Pt", "2h", 0.5, 0.5, 0.302]], "relaxed_in": "r²SCAN", "starting_structure": "a calculated one from the Alexandria database"}, "values": {"is_altermagnet": false, "largest_spin_moment_within_a_sphere_μB": 1.12}, "ground_state": {"method": "r²SCAN", "program": "dft", "energy_above_hull_meV_per_atom": 41, "magnetic_order": "antiferromagnetic"}, "notes_on_the_results": {"notes": ["It isn't an altermagnet, since a translation takes one spin's atoms to the other's, which makes the two spins' bands the same at every k-point. None of the orders that were searched is one."]}}